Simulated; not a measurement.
{"formula": "CeTcIrSi2", "space_group": "I-4m2", "property": "Bader charges", "method": {"name": "r²SCAN, with Bader's analysis of the density", "program": "our DFT code", "known_error": "In our tests on over 100 crystals, our DFT code's and VASP's mean charges of an element differed by 0.01 e in the median, and by about 0.3 e at most, in perchlorates, where our DFT code's match a calculation with all the electrons."}, "notes": ["A Bader charge is not an oxidation state: in a salt it's usually smaller, and in an alloy it also counts how the atoms share the space.", "Our own script averages the atoms' charges, and gives any maximum of the density on a bond between two like atoms of a non-metal or metalloid to those atoms.", "Electrons between the atoms, as in an electride, count as an atom's unless the density has a maximum there.", "The values leave out spin–orbit coupling.", "The remaining notes are on the crystal's structure and ground state.", "r²SCAN leaves the 4f electron of trivalent Ce at the Fermi level, which can make an insulator a metal. A partly filled 4f shell has several states in r²SCAN, and a calculation can end in one that is up to 0.1 eV per atom above the lowest.", "r²SCAN can give a metal moments that are too large, or that the real one lacks, and can choose the wrong order."], "structure": {"cell": {"a": 4.223, "c": 9.752}, "sites": [["Ce", "2a", 0, 0, 0], ["Tc", "2c", 0, 0.5, 0.25], ["Ir", "2d", 0, 0.5, 0.75], ["Si", "4e", 0, 0, 0.3672]], "relaxed_in": "r²SCAN", "starting_structure": "a calculated one from the Alexandria database"}, "values": {"mean_charges_e": {"Ce": 1.59, "Tc": -0.58, "Ir": -1.71, "Si": 0.35}, "mean_basin_volumes_Å3": {"Ce": 19.2, "Tc": 18.2, "Ir": 22.2, "Si": 13.7}}, "ground_state": {"method": "r²SCAN", "program": "our DFT code", "energy_above_hull_meV_per_atom": 0, "magnetic_order": "ferromagnetic"}, "run_times": {"this_property": ["Our DFT code, r²SCAN single point with Bader charges (5 atoms, 1,152 k-points, spin-polarised): 2.8 min on 4 vCPUs (Intel Xeon)."]}}